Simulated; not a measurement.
{"material": "Mg₂Au on SiGe(110)", "family": "metallic compounds on silicon and germanium", "design": {"semiconductor": "SiGe", "face": "(110)", "contact": "Mg2Au"}, "name": "Mg₂Au on SiGe(110)", "semiconductor": "SiGe", "semiconductor_face": "(110)", "contact": "Mg2Au", "contact_structure": "relaxed from COD 1510233", "contact_space_group": "Pnma", "spin": "none, so any magnetic order is left out", "terminating_element": null, "segregated_element": null, "method": "Periodic cells of alternating semiconductor and contact, each with two interfaces and its own orientation of the contact, which takes the strain. The learned potential PET-MAD chose each cell's endings and arrangement. Our DFT code then relaxed all but the semiconductor's middle in r²SCAN (PAW, 480 eV). A barrier joins r²SCAN's Fermi level to the bulk's HSE06 band edges through the electrostatic potential in that middle, with spin–orbit coupling in the valence edge. It and the interface energy are means of the cell's two interfaces. The interface energy is against the bulk semiconductor and the strained contact, whose strain energy is the learned potential's, at the chemical potentials given, which are in the middle of any range that is left free, and against the pure element for any added atoms. That with no reservoir has each cell at the potentials that favour it least, of those that the two crystals allow. A relaxation has settled once its forces are under 0.12 eV/Å and the next step promises under 0.03 eV, or once they are under 0.35 eV/Å and two steps have gained under 0.03 eV.", "check_against_measurements": {"summary": "This method failed its comparison with measurements on such contacts. Against published barriers of 12 compound contacts on Si and Ge, half of them sputtered nitrides and most with one reading, it was 0.30 eV off (root mean square). The difference between two contacts was 0.36 eV off, which is worse than the 0.26 eV of predicting none, and had the right sign in only 7 of 18 pairs that differ by 0.2 eV or more. Three of the nitrides, including the worst miss, had an amorphous layer at the interface, which the calculation lacks, but it fails without them too. SiGe and interface energies are unchecked. So these values are this method's, and aren't known to be a real contact's.", "properties": {}}, "notes": ["every interface is clean and at 0 K; the search lets the outer 3 to 4 Å of each crystal mix, which for a reactive metal can take up most or all of the contact, as that may be only 11 Å thick", "the search is short and can miss the lowest arrangement, and the barriers have no image lowering or band bending", "the k-mesh is shifted to leave out the zone's centre, so states at a band's very edge aren't sampled; a negative barrier means that the Fermi level lies in the band, and its size is rough", "VASP supplied the band edges' small steps from the k-mesh to the true extrema, and the spin–orbit shift", "SiGe is an ordered crystal, which stands for the alloy with equal parts"], "caution": "Some of these results are doubtful; see the notes after them.", "electron_barrier_eV": 0.79, "hole_barrier_eV": 0.25, "hse06_band_gap_eV": 1.03, "interface_energy_J_per_m2": 0.77, "interface_energy_with_no_reservoir_J_per_m2": 0.96, "values_are": "means over the cells", "cells_without_a_result": 0, "barrier_standard_error_eV": 0.1, "barrier_standard_error_is": "from the 0.14 eV by which such a contact's cells usually scatter", "chemical_potentials_against_the_elements_eV": {"Si": 0.01, "Ge": 0.01, "Mg": -0.38, "Au": -0.78}, "cells": [{"contact_face": "(001)", "contact_strains_percent": [5.3, 1.5], "area_angstrom2": 87.0, "formula": "Au24Ge52Mg50Si52", "electron_barrier_eV": 0.71, "hole_barrier_eV": 0.32, "interface_energy_J_per_m2": 0.71, "k_mesh": [4, 2, 1], "largest_force_eV_per_angstrom": 0.035, "relaxation_settled": true, "thickest_mixed_layer_angstrom": 0.0, "contact_atoms": 74, "contact_atoms_over_3.6_angstrom_from_the_semiconductors": 54, "structure_from_the_learned_potential": {"lattice_angstrom": [[7.841, 0.0, 0.0], [0.0, 11.089, 0.0], [2.605, -3.714, 42.481]], "species": ["Mg", "Mg", "Mg", "Au", "Au", "Au", "Mg", "Mg", "Mg", "Mg", "Mg", "Mg", "Au", "Au", "Au", "Mg", "Mg", "Mg", "Mg", "Si", "Ge", "Si", "Si", "Ge", "Ge", "Si", "Ge", "Ge", "Si", "Ge", "Ge", "Si", "Ge", "Si", "Si", "Si", "Si", "Si", "Ge", "Si", "Ge", "Ge", "Ge", "Si", "Si", "Si", "Si", "Ge", "Ge", "Ge", "Ge", "Si", "Si", "Si", "Si", "Ge", "Ge", "Ge", "Ge", "Si", "Si", "Si", "Si", "Ge", "Ge", "Ge", "Ge", "Si", "Si", "Si", "Si", "Ge", "Ge", "Ge", "Ge", "Si", "Si", "Si", "Si", "Ge", "Ge", "Ge", "Ge", "Si", "Si", "Si", "Si", "Ge", "Ge", "Ge", "Ge", "Si", "Si", "Si", "Si", "Ge", "Ge", "Ge", "Ge", "Ge", "Ge", "Ge", "Si", "Ge", "Si", "Si", "Si", "Si", "Si", "Ge", "Si", "Ge", "Ge", "Si", "Ge", "Ge", "Si", "Ge", "Ge", "Si", "Ge", "Si", "Si", "Mg", "Mg", "Mg", "Mg", "Au", "Au", "Au", "Mg", "Mg", "Mg", "Mg", "Mg", "Mg", "Au", "Au", "Au", "Mg", "Mg", "Mg", "Mg", "Mg", "Mg", "Au", "Au", "Au", "Mg", "Mg", "Mg", "Mg", "Mg", "Mg", "Au", "Au", "Au", "Mg", "Mg", "Mg", "Mg", "Mg", "Mg", "Au", "Au", "Au", "Mg", "Mg", "Mg", "Mg", "Mg", "Mg", "Au", "Au", "Au", "Mg", "Mg", "Mg"], "cartesian_positions_angstrom": [[6.489, 10.1, -16.691], [3.767, 2.762, -16.677], [1.186, 6.454, -16.614], [1.013, 3.505, -16.11], [6.289, 7.225, -16.059], [3.8, 11.111, -15.938], [4.102, 5.73, -15.734], [1.674, 9.53, -15.552], [6.672, 1.965, -15.568], [7.088, 4.934, -14.555], [4.635, 8.888, -14.458], [1.806, 1.425, -14.342], [7.459, 10.791, -14.23], [4.787, 3.509, -14.236], [2.385, 7.238, -14.192], [7.592, 7.873, -13.802], [2.118, 4.548, -13.793], [4.872, 0.709, -13.469], [4.636, 6.262, -12.863], [2.046, 8.323, -11.972], [0.008, 4.206, -11.904], [5.906, 2.73, -11.885], [1.896, 2.592, -11.845], [0.056, 9.814, -11.855], [3.959, 9.826, -11.807], [5.894, 8.358, -11.71], [3.873, 3.983, -11.573], [1.959, 6.984, -9.907], [0.027, 5.534, -9.884], [5.901, 1.383, -9.849], [5.906, 6.919, -9.778], [-0.002, 11.065, -9.808], [1.948, 1.357, -9.784], [3.934, 11.097, -9.79], [3.902, 5.573, -9.778], [1.961, 8.305, -7.885], [5.9, 2.778, -7.879], [1.96, 2.772, -7.848], [0.017, 4.179, -7.88], [5.878, 8.301, -7.82], [3.924, 9.698, -7.838], [-0.002, 9.685, -7.843], [3.927, 4.157, -7.83], [0.001, -0.002, -5.888], [0.006, 5.539, -5.894], [3.923, 0.002, -5.882], [3.918, 5.544, -5.875], [5.885, 6.92, -5.867], [5.887, 1.396, -5.899], [1.962, 6.936, -5.898], [1.962, 1.388, -5.884], [1.96, 2.772, -3.921], [1.96, 8.317, -3.921], [5.881, 2.772, -3.921], [5.881, 8.317, -3.921], [0.0, 9.703, -3.921], [0.0, 4.158, -3.921], [3.921, 9.703, -3.921], [3.921, 4.158, -3.921], [3.921, 5.545, -1.96], [3.921, 0.0, -1.96], [0.0, 5.545, -1.96], [0.0, 0.0, -1.96], [1.96, 1.386, -1.96], [1.96, 6.931, -1.96], [5.881, 1.386, -1.96], [5.881, 6.931, -1.96], [5.881, 8.317, 0.0], [5.881, 2.772, 0.0], [1.96, 8.317, 0.0], [1.96, 2.772, 0.0], [3.921, 4.158, 0.0], [3.921, 9.703, 0.0], [0.0, 4.158, 0.0], [0.0, 9.703, 0.0], [0.0, 0.0, 1.96], [0.0, 5.545, 1.96], [3.921, 0.0, 1.96], [3.921, 5.545, 1.96], [5.881, 6.931, 1.96], [5.881, 1.386, 1.96], [1.96, 6.931, 1.96], [1.96, 1.386, 1.96], [1.96, 2.772, 3.921], [1.96, 8.317, 3.921], [5.881, 2.772, 3.921], [5.881, 8.317, 3.921], [0.0, 9.703, 3.921], [0.0, 4.158, 3.921], [3.921, 9.703, 3.921], [3.921, 4.158, 3.921], [3.918, 5.545, 5.883], [3.914, -0.002, 5.875], [-0.004, 5.541, 5.888], [0.0, -0.007, 5.895], [1.957, 1.389, 5.898], [1.957, 6.931, 5.884], [5.88, 1.374, 5.866], [5.882, 6.938, 5.899], [3.917, 9.698, 7.829], [-0.012, 4.136, 7.842], [3.913, 4.15, 7.838], [5.868, 2.754, 7.819], [0.007, 9.721, 7.881], [1.95, 8.315, 7.849], [5.89, 8.32, 7.88], [1.951, 2.756, 7.886], [3.889, 11.109, 9.78], [-0.017, 5.515, 9.807], [1.932, 6.896, 9.782], [3.918, 5.547, 9.792], [5.89, 1.37, 9.776], [5.886, 6.92, 9.847], [0.011, 11.074, 9.887], [1.945, 1.43, 9.907], [3.854, 9.515, 11.573], [5.878, 2.806, 11.708], [3.945, 4.275, 11.807], [0.04, 4.26, 11.853], [1.874, 8.127, 11.842], [-0.013, 9.738, 11.901], [5.886, 8.262, 11.885], [2.031, 2.772, 11.97], [4.631, 0.7, 12.865], [4.855, 6.242, 13.486], [2.107, 10.077, 13.789], [7.574, 2.31, 13.792], [2.369, 1.68, 14.184], [4.781, 9.034, 14.238], [7.436, 5.233, 14.23], [1.792, 6.952, 14.34], [4.61, 3.33, 14.455], [7.079, 10.467, 14.555], [6.677, 7.504, 15.569], [1.641, 3.963, 15.548], [4.085, 0.169, 15.73], [1.012, 9.039, 16.112], [3.762, 5.543, 15.953], [6.268, 1.67, 16.048], [3.766, 8.286, 16.678], [6.462, 4.558, 16.689], [1.171, 0.891, 16.605], [1.212, 6.452, 17.563], [3.838, 2.736, 17.582], [6.449, 10.108, 17.68], [3.716, 10.94, 18.32], [6.308, 7.275, 18.242], [1.102, 3.599, 18.191], [1.5, 9.402, 18.722], [4.098, 5.701, 18.652], [6.726, 2.019, 18.679], [4.493, 8.725, 19.721], [7.13, 5.074, 19.688], [1.894, 1.389, 19.658], [2.28, 7.167, 20.144], [4.908, 3.512, 20.131], [7.542, 10.915, 20.16], [4.799, 0.653, 20.767], [7.393, 8.029, 20.773], [2.177, 4.336, 20.736], [2.165, 9.895, 21.732], [4.789, 6.17, 21.728], [7.412, 2.492, 21.703], [4.887, 9.005, 22.362], [7.526, 5.355, 22.344], [2.315, 1.678, 22.3], [1.907, 6.92, 22.798], [4.51, 3.242, 22.794], [7.098, 10.566, 22.778], [4.109, 0.17, 23.763], [6.704, 7.53, 23.839], [1.51, 3.866, 23.785], [1.069, 9.114, 24.244], [3.725, 5.445, 24.286], [6.324, 1.702, 24.157], [3.814, 8.304, 24.928], [6.461, 4.568, 24.887], [1.222, 0.868, 24.794]]}, "structure_relaxed_in_r2scan": {"lattice_angstrom": [[7.841, 0.0, 0.0], [0.0, 11.089, 0.0], [2.599, -3.725, 42.441]], "species": ["Mg", "Mg", "Mg", "Au", "Au", "Au", "Mg", "Mg", "Mg", "Mg", "Mg", "Mg", "Au", "Au", "Au", "Mg", "Mg", "Mg", "Mg", "Si", "Ge", "Si", "Si", "Ge", "Ge", "Si", "Ge", "Ge", "Si", "Ge", "Ge", "Si", "Ge", "Si", "Si", "Si", "Si", "Si", "Ge", "Si", "Ge", "Ge", "Ge", "Si", "Si", "Si", "Si", "Ge", "Ge", "Ge", "Ge", "Si", "Si", "Si", "Si", "Ge", "Ge", "Ge", "Ge", "Si", "Si", "Si", "Si", "Ge", "Ge", "Ge", "Ge", "Si", "Si", "Si", "Si", "Ge", "Ge", "Ge", "Ge", "Si", "Si", "Si", "Si", "Ge", "Ge", "Ge", "Ge", "Si", "Si", "Si", "Si", "Ge", "Ge", "Ge", "Ge", "Si", "Si", "Si", "Si", "Ge", "Ge", "Ge", "Ge", "Ge", "Ge", "Ge", "Si", "Ge", "Si", "Si", "Si", "Si", "Si", "Ge", "Si", "Ge", "Ge", "Si", "Ge", "Ge", "Si", "Ge", "Ge", "Si", "Ge", "Si", "Si", "Mg", "Mg", "Mg", "Mg", "Au", "Au", "Au", "Mg", "Mg", "Mg", "Mg", "Mg", "Mg", "Au", "Au", "Au", "Mg", "Mg", "Mg", "Mg", "Mg", "Mg", "Au", "Au", "Au", "Mg", "Mg", "Mg", "Mg", "Mg", "Mg", "Au", "Au", "Au", "Mg", "Mg", "Mg", "Mg", "Mg", "Mg", "Au", "Au", "Au", "Mg", "Mg", "Mg", "Mg", "Mg", "Mg", "Au", "Au", "Au", "Mg", "Mg", "Mg"], "cartesian_positions_angstrom": [[6.472, 10.115, -16.669], [3.761, 2.747, -16.643], [1.204, 6.449, -16.601], [1.018, 3.499, -16.096], [6.301, 7.237, -16.017], [3.789, 11.074, -15.916], [4.132, 5.714, -15.726], [1.645, 9.521, -15.55], [6.663, 1.968, -15.579], [7.097, 4.926, -14.56], [4.642, 8.884, -14.434], [1.821, 1.406, -14.336], [7.453, 10.816, -14.218], [4.814, 3.49, -14.205], [2.391, 7.214, -14.18], [7.596, 7.844, -13.757], [2.134, 4.525, -13.805], [4.904, 0.699, -13.462], [4.677, 6.268, -12.867], [2.04, 8.352, -11.957], [-0.011, 4.21, -11.905], [5.897, 2.74, -11.85], [1.89, 2.598, -11.844], [0.042, 9.81, -11.852], [3.949, 9.841, -11.806], [5.886, 8.371, -11.683], [3.864, 3.994, -11.579], [1.958, 6.987, -9.912], [0.027, 5.532, -9.881], [5.885, 1.38, -9.834], [5.904, 6.916, -9.771], [-0.012, 11.075, -9.803], [1.94, 1.365, -9.781], [3.92, 11.098, -9.78], [3.9, 5.581, -9.771], [1.956, 8.31, -7.885], [5.897, 2.788, -7.874], [1.956, 2.779, -7.846], [0.014, 4.183, -7.879], [5.873, 8.305, -7.819], [3.916, 9.698, -7.838], [-0.008, 9.685, -7.847], [3.922, 4.158, -7.832], [-0.002, -0.002, -5.89], [0.006, 5.541, -5.893], [3.92, 0.001, -5.883], [3.919, 5.547, -5.874], [5.884, 6.922, -5.868], [5.882, 1.396, -5.899], [1.96, 6.936, -5.9], [1.958, 1.387, -5.886], [1.96, 2.772, -3.921], [1.96, 8.317, -3.921], [5.881, 2.772, -3.921], [5.881, 8.317, -3.921], [0.0, 9.703, -3.921], [0.0, 4.158, -3.921], [3.921, 9.703, -3.921], [3.921, 4.158, -3.921], [3.921, 5.545, -1.96], [3.921, 0.0, -1.96], [0.0, 5.545, -1.96], [0.0, 0.0, -1.96], [1.96, 1.386, -1.96], [1.96, 6.931, -1.96], [5.881, 1.386, -1.96], [5.881, 6.931, -1.96], [5.881, 8.317, 0.0], [5.881, 2.772, 0.0], [1.96, 8.317, 0.0], [1.96, 2.772, 0.0], [3.921, 4.158, 0.0], [3.921, 9.703, 0.0], [0.0, 4.158, 0.0], [0.0, 9.703, 0.0], [0.0, 0.0, 1.96], [0.0, 5.545, 1.96], [3.921, 0.0, 1.96], [3.921, 5.545, 1.96], [5.881, 6.931, 1.96], [5.881, 1.386, 1.96], [1.96, 6.931, 1.96], [1.96, 1.386, 1.96], [1.96, 2.772, 3.921], [1.96, 8.317, 3.921], [5.881, 2.772, 3.921], [5.881, 8.317, 3.921], [0.0, 9.703, 3.921], [0.0, 4.158, 3.921], [3.921, 9.703, 3.921], [3.921, 4.158, 3.921], [3.917, 5.544, 5.884], [3.916, 0.001, 5.876], [-0.005, 5.541, 5.892], [0.002, -0.005, 5.895], [1.956, 1.39, 5.9], [1.955, 6.931, 5.886], [5.881, 1.377, 5.868], [5.88, 6.939, 5.901], [3.918, 9.699, 7.833], [-0.013, 4.138, 7.85], [3.911, 4.149, 7.837], [5.869, 2.757, 7.821], [0.011, 9.726, 7.883], [1.952, 8.32, 7.849], [5.894, 8.33, 7.879], [1.95, 2.761, 7.888], [3.892, 11.121, 9.775], [-0.016, 5.525, 9.81], [1.936, 6.906, 9.784], [3.915, 5.548, 9.78], [5.895, 1.368, 9.773], [5.88, 6.919, 9.837], [0.018, 11.074, 9.888], [1.951, 1.438, 9.917], [3.853, 9.541, 11.589], [5.881, 2.822, 11.684], [3.949, 4.295, 11.806], [0.042, 4.257, 11.86], [1.884, 8.134, 11.851], [-0.023, 9.74, 11.908], [5.881, 8.277, 11.859], [2.042, 2.8, 11.964], [4.672, 0.722, 12.888], [4.871, 6.241, 13.477], [2.112, 10.068, 13.81], [7.58, 2.286, 13.764], [2.376, 1.672, 14.195], [4.786, 9.025, 14.22], [7.432, 5.256, 14.227], [1.801, 6.943, 14.35], [4.618, 3.348, 14.438], [7.074, 10.447, 14.566], [6.642, 7.495, 15.604], [1.628, 3.973, 15.562], [4.1, 0.149, 15.739], [0.997, 9.029, 16.111], [3.772, 5.525, 15.936], [6.264, 1.672, 16.013], [3.745, 8.285, 16.665], [6.451, 4.56, 16.685], [1.179, 0.883, 16.6], [1.192, 6.443, 17.548], [3.829, 2.736, 17.565], [6.446, 10.081, 17.663], [3.74, 10.952, 18.346], [6.315, 7.279, 18.295], [1.098, 3.601, 18.209], [1.516, 9.408, 18.715], [4.106, 5.704, 18.638], [6.716, 2.01, 18.663], [4.5, 8.729, 19.736], [7.134, 5.077, 19.699], [1.894, 1.392, 19.648], [2.28, 7.157, 20.11], [4.899, 3.508, 20.105], [7.534, 10.906, 20.131], [4.811, 0.665, 20.789], [7.408, 8.031, 20.785], [2.185, 4.339, 20.748], [2.174, 9.904, 21.703], [4.808, 6.175, 21.695], [7.428, 2.496, 21.662], [4.876, 8.997, 22.382], [7.529, 5.34, 22.361], [2.316, 1.676, 22.296], [1.921, 6.922, 22.766], [4.525, 3.244, 22.776], [7.096, 10.559, 22.755], [4.119, 0.18, 23.748], [6.711, 7.522, 23.826], [1.508, 3.857, 23.777], [1.077, 9.11, 24.183], [3.726, 5.441, 24.24], [6.347, 1.709, 24.108], [3.792, 8.283, 24.932], [6.457, 4.564, 24.881], [1.218, 0.843, 24.782]]}}, {"contact_face": "(100)", "contact_strains_percent": [1.0, -4.2], "area_angstrom2": 108.7, "formula": "Au24Ge65Mg58Si64", "electron_barrier_eV": 0.87, "hole_barrier_eV": 0.17, "interface_energy_J_per_m2": 0.84, "rough_electron_barriers_at_the_semiconductors_upper_and_lower_faces_from_the_field_in_its_middle_eV": [0.79, 0.94], "k_mesh": [4, 2, 1], "largest_force_eV_per_angstrom": 0.039, "relaxation_settled": true, "thickest_mixed_layer_angstrom": 0.0, "contact_atoms": 82, "contact_atoms_over_3.6_angstrom_from_the_semiconductors": 58, "structure_from_the_learned_potential": {"lattice_angstrom": [[-7.841, 5.545, 0.0], [-3.921, -11.089, 0.0], [-0.987, -5.111, 40.517]], "species": ["Mg", "Mg", "Mg", "Au", "Au", "Au", "Au", "Au", "Au", "Mg", "Mg", "Mg", "Mg", "Mg", "Mg", "Mg", "Mg", "Mg", "Mg", "Mg", "Ge", "Si", "Ge", "Si", "Si", "Ge", "Ge", "Si", "Ge", "Ge", "Ge", "Ge", "Si", "Si", "Ge", "Si", "Ge", "Si", "Si", "Si", "Si", "Si", "Ge", "Si", "Ge", "Ge", "Si", "Ge", "Ge", "Si", "Si", "Si", "Si", "Si", "Ge", "Ge", "Ge", "Ge", "Ge", "Si", "Si", "Si", "Si", "Si", "Ge", "Ge", "Ge", "Ge", "Ge", "Si", "Si", "Si", "Si", "Si", "Ge", "Ge", "Ge", "Ge", "Ge", "Si", "Si", "Si", "Si", "Si", "Ge", "Ge", "Ge", "Ge", "Ge", "Si", "Si", "Si", "Si", "Si", "Ge", "Ge", "Ge", "Ge", "Ge", "Si", "Si", "Si", "Si", "Si", "Ge", "Ge", "Ge", "Ge", "Ge", "Si", "Si", "Si", "Si", "Si", "Ge", "Ge", "Ge", "Ge", "Ge", "Ge", "Si", "Ge", "Ge", "Ge", "Ge", "Si", "Si", "Si", "Si", "Ge", "Si", "Si", "Si", "Ge", "Ge", "Ge", "Ge", "Si", "Si", "Si", "Ge", "Si", "Ge", "Ge", "Si", "Si", "Ge", "Si", "Ge", "Mg", "Mg", "Mg", "Mg", "Mg", "Mg", "Mg", "Mg", "Mg", "Mg", "Mg", "Au", "Au", "Au", "Au", "Au", "Au", "Mg", "Mg", "Mg", "Mg", "Mg", "Mg", "Mg", "Mg", "Mg", "Mg", "Mg", "Mg", "Au", "Au", "Au", "Au", "Au", "Au", "Mg", "Mg", "Mg", "Mg", "Mg", "Mg", "Mg", "Mg", "Mg", "Mg", "Mg", "Mg", "Au", "Au", "Au", "Au", "Au", "Au", "Mg", "Mg", "Mg", "Mg", "Mg", "Mg", "Mg", "Mg", "Mg"], "cartesian_positions_angstrom": [[-7.153, 1.133, -16.311], [-3.257, -6.38, -16.084], [-7.369, -8.155, -16.026], [-5.96, -1.206, -15.744], [-1.99, 0.661, -15.524], [-6.119, 3.634, -15.685], [-6.002, -5.773, -15.455], [-2.102, -3.973, -15.422], [-9.802, -3.198, -15.051], [-3.389, -1.614, -14.68], [-7.001, -3.311, -14.424], [-11.319, -5.413, -14.356], [-8.687, -0.661, -14.329], [-4.8, -8.08, -14.204], [-8.352, -5.966, -13.997], [-7.923, 2.553, -13.835], [-4.256, -4.633, -13.55], [-5.679, 0.354, -13.425], [-2.224, 0.572, -12.841], [-9.717, -2.881, -12.268], [-7.587, -1.175, -11.991], [-5.807, -2.819, -11.92], [-3.925, -6.766, -11.905], [-1.946, -2.781, -11.877], [-5.917, 2.688, -11.835], [-3.893, -1.337, -11.793], [-7.832, 4.323, -11.796], [-5.882, -8.169, -11.672], [-7.919, -6.947, -11.676], [-9.79, -4.1, -9.908], [-1.947, -4.179, -9.886], [-5.896, -4.144, -9.863], [-7.826, -0.045, -9.886], [-3.935, -5.545, -9.869], [-5.916, 1.406, -9.787], [-3.918, 0.042, -9.8], [-5.839, -9.673, -9.763], [-7.885, -5.526, -9.771], [-11.708, -5.514, -9.754], [-1.954, -2.802, -7.892], [-9.806, -2.796, -7.901], [-5.887, -2.775, -7.884], [-3.901, -6.916, -7.873], [-5.868, 2.779, -7.826], [-7.853, -1.395, -7.885], [-3.911, -1.394, -7.861], [-5.868, -8.294, -7.809], [-7.829, -6.914, -7.817], [-7.843, 4.143, -7.832], [-3.917, -0.011, -5.889], [-7.841, -5.529, -5.867], [0.005, -0.002, -5.88], [-3.918, -5.546, -5.894], [-7.844, -0.013, -5.905], [-5.874, -4.147, -5.897], [-5.879, 1.377, -5.879], [-1.957, -4.157, -5.896], [-1.956, 1.381, -5.872], [-9.802, -4.142, -5.898], [-5.881, -8.317, -3.921], [-5.881, -2.772, -3.921], [-9.802, -2.772, -3.921], [-1.96, -2.772, -3.921], [-5.881, 2.772, -3.921], [-3.921, -1.386, -3.921], [-7.841, -6.931, -3.921], [-7.841, 4.158, -3.921], [-3.921, -6.931, -3.921], [-7.841, -1.386, -3.921], [-3.921, -5.545, -1.96], [-3.921, 0.0, -1.96], [-7.841, 0.0, -1.96], [-11.762, -5.545, -1.96], [-7.841, -5.545, -1.96], [-1.96, 1.386, -1.96], [-5.881, -4.158, -1.96], [-9.802, -4.158, -1.96], [-1.96, -4.158, -1.96], [-5.881, 1.386, -1.96], [-1.96, -2.772, 0.0], [-5.881, -8.317, 0.0], [-5.881, 2.772, 0.0], [-9.802, -2.772, 0.0], [-5.881, -2.772, 0.0], [-3.921, -6.931, 0.0], [-3.921, -1.386, 0.0], [-7.841, -1.386, 0.0], [-7.841, 4.158, 0.0], [-7.841, -6.931, 0.0], [-11.762, -5.545, 1.96], [-3.921, -5.545, 1.96], [-7.841, -5.545, 1.96], [-7.841, 0.0, 1.96], [-3.921, 0.0, 1.96], [-1.96, -4.158, 1.96], [-1.96, 1.386, 1.96], [-5.881, 1.386, 1.96], [-9.802, -4.158, 1.96], [-5.881, -4.158, 1.96], [-9.802, -2.772, 3.921], [-1.96, -2.772, 3.921], [-5.881, -2.772, 3.921], [-5.881, 2.772, 3.921], [-5.881, -8.317, 3.921], [-7.841, 4.158, 3.921], [-3.921, -6.931, 3.921], [-7.841, -6.931, 3.921], [-7.841, -1.386, 3.921], [-3.921, -1.386, 3.921], [-7.841, -0.002, 5.876], [-0.007, 0.001, 5.882], [-3.927, 0.004, 5.887], [-7.845, -5.549, 5.895], [-3.922, -5.563, 5.902], [-9.805, -4.161, 5.886], [-1.967, -4.169, 5.863], [-5.874, -4.166, 5.883], [-5.885, 1.393, 5.888], [-1.964, 1.392, 5.893], [-7.835, -1.425, 7.809], [-1.976, -2.764, 7.8], [-7.859, 4.167, 7.852], [-3.932, -1.372, 7.861], [-7.853, -6.926, 7.874], [-3.916, -6.931, 7.896], [-5.888, -8.302, 7.857], [-5.901, 2.774, 7.861], [-9.805, -2.789, 7.861], [-5.871, -2.806, 7.864], [-1.983, -4.204, 9.706], [-7.871, -0.063, 9.779], [-7.859, 5.561, 9.815], [-3.915, 0.034, 9.843], [-9.807, -4.178, 9.824], [-5.93, 1.379, 9.825], [-5.863, -4.19, 9.841], [-5.867, -9.632, 9.853], [-7.844, -5.578, 9.877], [-3.923, -5.612, 9.925], [-1.914, -2.782, 11.625], [-7.904, -1.506, 11.721], [-5.88, -2.784, 11.795], [-3.927, -1.341, 11.836], [-7.867, 4.345, 11.888], [-6.004, 2.724, 11.864], [-9.881, -2.961, 11.902], [-7.883, -6.91, 11.906], [-5.788, -8.301, 11.924], [-3.831, -6.805, 12.077], [-8.072, 0.882, 12.835], [-3.868, 1.285, 12.871], [-9.578, -5.429, 13.595], [-5.748, -4.143, 13.998], [-1.919, -2.152, 14.07], [-4.953, -9.818, 14.186], [-5.172, -0.87, 14.424], [-8.872, -2.399, 14.347], [-6.726, -7.086, 14.58], [-2.814, -5.259, 14.512], [-6.368, 2.315, 14.719], [-7.823, -0.051, 15.403], [-7.758, 4.594, 15.535], [-7.826, -4.728, 15.686], [-3.875, 1.686, 15.567], [-3.907, -3.01, 15.748], [-3.99, -7.508, 15.505], [-10.486, -4.18, 16.316], [-2.648, -0.563, 16.337], [-6.662, -2.382, 16.476], [-1.145, -3.385, 16.754], [-5.17, -5.276, 16.835], [-8.995, -6.996, 16.828], [-9.694, -1.276, 17.26], [-5.695, -8.715, 17.347], [-5.747, 0.489, 17.338], [-4.258, -2.221, 18.337], [-8.193, -4.088, 18.402], [-0.298, -0.423, 18.228], [-2.98, -4.581, 18.597], [-6.882, -6.429, 18.711], [-6.868, 2.772, 18.57], [-6.863, -1.825, 19.119], [-10.838, -3.672, 18.945], [-2.914, 0.051, 18.91], [-8.194, 0.509, 19.25], [-4.24, -6.871, 19.33], [-4.22, 2.364, 19.271], [-1.747, -2.334, 20.052], [-5.595, -4.246, 20.053], [-9.639, -6.107, 20.043], [-9.235, -2.152, 20.615], [-5.228, -9.595, 20.623], [-5.111, -0.319, 20.613], [-2.7, -5.023, 21.313], [-6.676, -6.894, 21.43], [-6.635, 2.297, 21.211], [-3.991, -2.734, 21.803], [-7.972, -4.542, 21.576], [-7.901, 4.613, 21.778], [-7.914, 0.048, 21.921], [-3.999, -7.328, 21.989], [-3.978, 1.866, 21.958], [-6.63, -2.288, 22.233], [-10.588, -4.161, 22.41], [-2.684, -0.486, 22.466], [-1.043, -3.253, 23.348], [-5.102, -4.98, 23.237], [-9.238, -7.043, 23.307], [-9.72, -1.211, 23.786], [-5.714, -8.689, 23.808], [-5.781, 0.732, 23.72]]}, "structure_relaxed_in_r2scan": {"lattice_angstrom": [[-7.841, 5.545, 0.0], [-3.921, -11.089, 0.0], [-0.94, -5.138, 40.496]], "species": ["Mg", "Mg", "Mg", "Au", "Au", "Au", "Au", "Au", "Au", "Mg", "Mg", "Mg", "Mg", "Mg", "Mg", "Mg", "Mg", "Mg", "Mg", "Mg", "Ge", "Si", "Ge", "Si", "Si", "Ge", "Ge", "Si", "Ge", "Ge", "Ge", "Ge", "Si", "Si", "Ge", "Si", "Ge", "Si", "Si", "Si", "Si", "Si", "Ge", "Si", "Ge", "Ge", "Si", "Ge", "Ge", "Si", "Si", "Si", "Si", "Si", "Ge", "Ge", "Ge", "Ge", "Ge", "Si", "Si", "Si", "Si", "Si", "Ge", "Ge", "Ge", "Ge", "Ge", "Si", "Si", "Si", "Si", "Si", "Ge", "Ge", "Ge", "Ge", "Ge", "Si", "Si", "Si", "Si", "Si", "Ge", "Ge", "Ge", "Ge", "Ge", "Si", "Si", "Si", "Si", "Si", "Ge", "Ge", "Ge", "Ge", "Ge", "Si", "Si", "Si", "Si", "Si", "Ge", "Ge", "Ge", "Ge", "Ge", "Si", "Si", "Si", "Si", "Si", "Ge", "Ge", "Ge", "Ge", "Ge", "Ge", "Si", "Ge", "Ge", "Ge", "Ge", "Si", "Si", "Si", "Si", "Ge", "Si", "Si", "Si", "Ge", "Ge", "Ge", "Ge", "Si", "Si", "Si", "Ge", "Si", "Ge", "Ge", "Si", "Si", "Ge", "Si", "Ge", "Mg", "Mg", "Mg", "Mg", "Mg", "Mg", "Mg", "Mg", "Mg", "Mg", "Mg", "Au", "Au", "Au", "Au", "Au", "Au", "Mg", "Mg", "Mg", "Mg", "Mg", "Mg", "Mg", "Mg", "Mg", "Mg", "Mg", "Mg", "Au", "Au", "Au", "Au", "Au", "Au", "Mg", "Mg", "Mg", "Mg", "Mg", "Mg", "Mg", "Mg", "Mg", "Mg", "Mg", "Mg", "Au", "Au", "Au", "Au", "Au", "Au", "Mg", "Mg", "Mg", "Mg", "Mg", "Mg", "Mg", "Mg", "Mg"], "cartesian_positions_angstrom": [[-7.152, 1.146, -16.304], [-3.263, -6.359, -16.044], [-7.388, -8.157, -16.017], [-5.963, -1.203, -15.752], [-1.999, 0.668, -15.491], [-6.12, 3.634, -15.688], [-6.007, -5.783, -15.421], [-2.094, -3.964, -15.372], [-9.788, -3.194, -15.038], [-3.413, -1.608, -14.666], [-6.988, -3.291, -14.386], [-11.298, -5.411, -14.357], [-8.683, -0.652, -14.286], [-4.822, -8.062, -14.162], [-8.372, -5.954, -13.991], [-7.886, 2.582, -13.817], [-4.278, -4.622, -13.515], [-5.703, 0.329, -13.379], [-2.166, 0.521, -12.783], [-9.737, -2.901, -12.263], [-7.598, -1.218, -11.968], [-5.796, -2.825, -11.887], [-3.947, -6.78, -11.899], [-1.938, -2.735, -11.853], [-5.92, 2.698, -11.81], [-3.905, -1.335, -11.788], [-7.806, 4.333, -11.792], [-5.903, -8.175, -11.654], [-7.926, -6.946, -11.693], [-9.78, -4.1, -9.899], [-1.948, -4.174, -9.883], [-5.896, -4.154, -9.846], [-7.833, -0.046, -9.861], [-3.935, -5.54, -9.846], [-5.919, 1.398, -9.784], [-3.921, 0.042, -9.789], [-5.844, -9.676, -9.752], [-7.883, -5.54, -9.773], [-11.71, -5.506, -9.743], [-1.955, -2.791, -7.886], [-9.807, -2.798, -7.887], [-5.889, -2.772, -7.872], [-3.901, -6.923, -7.864], [-5.872, 2.779, -7.825], [-7.859, -1.4, -7.87], [-3.914, -1.396, -7.859], [-5.872, -8.291, -7.8], [-7.831, -6.919, -7.819], [-7.841, 4.144, -7.832], [-3.917, -0.008, -5.888], [-7.843, -5.535, -5.869], [0.004, -0.004, -5.879], [-3.919, -5.544, -5.892], [-7.845, -0.007, -5.901], [-5.877, -4.15, -5.894], [-5.88, 1.378, -5.879], [-1.959, -4.156, -5.896], [-1.954, 1.378, -5.869], [-9.804, -4.15, -5.893], [-5.881, -8.317, -3.921], [-5.881, -2.772, -3.921], [-9.802, -2.772, -3.921], [-1.96, -2.772, -3.921], [-5.881, 2.772, -3.921], [-3.921, -1.386, -3.921], [-7.841, -6.931, -3.921], [-7.841, 4.158, -3.921], [-3.921, -6.931, -3.921], [-7.841, -1.386, -3.921], [-3.921, -5.545, -1.96], [-3.921, 0.0, -1.96], [-7.841, 0.0, -1.96], [-11.762, -5.545, -1.96], [-7.841, -5.545, -1.96], [-1.96, 1.386, -1.96], [-5.881, -4.158, -1.96], [-9.802, -4.158, -1.96], [-1.96, -4.158, -1.96], [-5.881, 1.386, -1.96], [-1.96, -2.772, 0.0], [-5.881, -8.317, 0.0], [-5.881, 2.772, 0.0], [-9.802, -2.772, 0.0], [-5.881, -2.772, 0.0], [-3.921, -6.931, 0.0], [-3.921, -1.386, 0.0], [-7.841, -1.386, 0.0], [-7.841, 4.158, 0.0], [-7.841, -6.931, 0.0], [-11.762, -5.545, 1.96], [-3.921, -5.545, 1.96], [-7.841, -5.545, 1.96], [-7.841, 0.0, 1.96], [-3.921, 0.0, 1.96], [-1.96, -4.158, 1.96], [-1.96, 1.386, 1.96], [-5.881, 1.386, 1.96], [-9.802, -4.158, 1.96], [-5.881, -4.158, 1.96], [-9.802, -2.772, 3.921], [-1.96, -2.772, 3.921], [-5.881, -2.772, 3.921], [-5.881, 2.772, 3.921], [-5.881, -8.317, 3.921], [-7.841, 4.158, 3.921], [-3.921, -6.931, 3.921], [-7.841, -6.931, 3.921], [-7.841, -1.386, 3.921], [-3.921, -1.386, 3.921], [-7.838, -0.001, 5.875], [-0.005, -0.006, 5.887], [-3.926, -0.001, 5.889], [-7.846, -5.551, 5.894], [-3.922, -5.561, 5.904], [-9.807, -4.165, 5.881], [-1.967, -4.17, 5.865], [-5.877, -4.167, 5.883], [-5.883, 1.391, 5.888], [-1.962, 1.386, 5.889], [-7.837, -1.425, 7.809], [-1.973, -2.774, 7.81], [-7.858, 4.156, 7.858], [-3.93, -1.384, 7.858], [-7.847, -6.937, 7.866], [-3.915, -6.934, 7.894], [-5.882, -8.31, 7.85], [-5.896, 2.77, 7.858], [-9.803, -2.789, 7.848], [-5.874, -2.809, 7.864], [-1.985, -4.205, 9.727], [-7.867, -0.059, 9.771], [-7.854, 5.562, 9.813], [-3.919, 0.024, 9.824], [-9.792, -4.192, 9.799], [-5.924, 1.375, 9.823], [-5.862, -4.197, 9.838], [-5.874, -9.649, 9.839], [-7.836, -5.592, 9.859], [-3.924, -5.615, 9.925], [-1.934, -2.742, 11.617], [-7.893, -1.518, 11.711], [-5.877, -2.802, 11.795], [-3.947, -1.327, 11.83], [-7.859, 4.334, 11.894], [-6.0, 2.725, 11.848], [-9.865, -2.958, 11.857], [-7.878, -6.91, 11.909], [-5.793, -8.308, 11.89], [-3.822, -6.834, 12.085], [-8.062, 0.899, 12.791], [-3.887, 1.304, 12.879], [-9.588, -5.382, 13.533], [-5.724, -4.151, 14.004], [-1.911, -2.224, 14.083], [-4.979, -9.786, 14.17], [-5.154, -0.887, 14.42], [-8.851, -2.367, 14.302], [-6.768, -7.074, 14.576], [-2.806, -5.232, 14.489], [-6.396, 2.335, 14.738], [-7.817, -0.041, 15.384], [-7.794, 4.64, 15.475], [-7.841, -4.7, 15.667], [-3.915, 1.723, 15.596], [-3.912, -3.009, 15.758], [-4.032, -7.462, 15.448], [-10.501, -4.145, 16.278], [-2.67, -0.543, 16.296], [-6.665, -2.373, 16.482], [-1.134, -3.39, 16.761], [-5.161, -5.269, 16.842], [-9.002, -6.968, 16.837], [-9.698, -1.28, 17.228], [-5.692, -8.682, 17.319], [-5.741, 0.475, 17.333], [-4.227, -2.224, 18.336], [-8.191, -4.1, 18.406], [-0.276, -0.434, 18.174], [-2.95, -4.593, 18.588], [-6.854, -6.437, 18.721], [-6.843, 2.75, 18.556], [-6.828, -1.841, 19.123], [-10.827, -3.686, 18.918], [-2.887, 0.063, 18.875], [-8.178, 0.486, 19.252], [-4.218, -6.876, 19.333], [-4.207, 2.366, 19.257], [-1.716, -2.323, 20.056], [-5.589, -4.255, 20.067], [-9.662, -6.106, 20.052], [-9.239, -2.151, 20.598], [-5.207, -9.6, 20.609], [-5.1, -0.305, 20.595], [-2.699, -4.998, 21.32], [-6.68, -6.872, 21.462], [-6.639, 2.306, 21.207], [-4.0, -2.7, 21.758], [-8.009, -4.528, 21.546], [-7.912, 4.625, 21.795], [-7.938, 0.072, 21.927], [-4.003, -7.307, 22.002], [-3.98, 1.885, 21.954], [-6.639, -2.276, 22.208], [-10.59, -4.141, 22.435], [-2.684, -0.479, 22.474], [-1.014, -3.241, 23.372], [-5.074, -4.96, 23.265], [-9.235, -7.05, 23.326], [-9.692, -1.224, 23.788], [-5.69, -8.715, 23.807], [-5.768, 0.71, 23.706]]}}], "notes_on_the_results": {"notes": ["at hole barriers under 0.13 eV the Fermi level is inside r²SCAN's own valence band, whose holes may hold the barrier up", "the search could add or remove atoms at the chemical potentials given, as if from a reservoir, and the interface energy includes what that gained; had the two crystals been their only source, with pure elements left over, the same cells would give 0.96 J/m², or less if those elements reacted in turn"]}, "run_times": ["structure search with the learned potential PET-MAD, 2 runs (178 to 211 atoms): 844 to 1,107 s each on 16 vCPUs (AMD EPYC).", "r²SCAN relaxation in our DFT code, 2 runs (178 to 211 atoms): 227 to 541 s each on 16 vCPUs (Intel Xeon).", "r²SCAN single point in our DFT code (178 atoms): 1,209 s on 16 vCPUs (Intel Xeon).", "r²SCAN single point in our DFT code (211 atoms): 111 s on 60 vCPUs (AMD EPYC)."]}